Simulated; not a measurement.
{"property": "adsorption energy", "adsorbate": "CCTBA", "adsorbate_name": "dicobalt hexacarbonyl tert-butylacetylene", "adsorbate_formula": "C12H10Co2O6", "surface": "dried amorphous SiO₂, with strained, exposed Si and 1.4 free OH per nm²", "series": ["Adsorption of CCTBA on amorphous SiO₂, changing how the surface is ended"], "definition": "The energy of the slab with one adsorbate, less those of the relaxed clean slab and the free adsorbate, so that a negative one means binding. It has no zero-point, thermal or spin–orbit term.", "method": "Plane-wave PAW DFT, with a dipole correction and Gaussian smearing of 0.01 eV, extrapolated to none. r²SCAN+rVV10 relaxed the slabs at a cutoff of 570 eV with the Γ point. rev-vdW-DF2, RPBE-D3, HSE06-D3 and ωB97M-V are self-consistent single points on those structures, at 510 eV (570 for ωB97M-V). D3 is the dftd3 library's, with zero damping for RPBE and Becke–Johnson damping for HSE06. The free adsorbate is in a box, at Γ, relaxed from a conformer that the learned potential OrbMol chose. The DFT code's cutoffs are the middle of a smooth edge, and its single points have its search for lower electronic states. The slab's runs have no spin, and that with the adsorbate was tested for a magnetic state.", "slab": "The slab was cut from a glass that the learned potential PET-MAD-S 1.6 quenched from the melt, and that r²SCAN+rVV10 relaxed to zero stress. Its lower part is held, and the cut bonds there are capped with H or OH. That potential chose which silanols to condense, and annealed the top, and r²SCAN+rVV10 then chose among several forms. Its cell has 58 O, 29 Si and 8 H, and one adsorbate on one side, which is 0.69 per nm².", "search": "The learned potential PET-MAD with D3 and another learned potential proposed poses from 240 starts and 56 further moves. DFT took a few steps in 14 trials, and went on to relax 5. The search was for the whole molecule, and didn't look for its reactions, whose products may lie much lower. A further search with PET-MAD, from 80 more starts, let the molecule's ligands slip on its metal, and DFT's trials include its best whole poses. Starts were put in contact, so a barrier may lie between the gas and a structure here.", "known_errors": "Against 14 measured energies of small molecules on hydroxylated silica, r²SCAN+rVV10 failed our check. It missed them by 0.51 eV on average (95% of their mean), mostly binding too strongly, and changes between like cases by 0.30 eV (326%). The other methods' errors in the energies were 83% in rev-vdW-DF2, 78% in RPBE-D3, 101% in HSE06-D3 and 93% in ωB97M-V. All but one of those cases set a powder against the best site of a small patch of glass, which has deep hollows and strained Si. They leave out additions across a Si–O bond, by a rule made after the first results. On quartz, the one crystal, r²SCAN+rVV10's error was 5%. None of those adsorbates had Co. In 76 adsorptions of molecules on silicon and, less often, its oxide and nitride, mostly weak ones, the mean differences from our values corrected to CCSD(T) were 8% (0.05 eV) for r²SCAN+rVV10, 10% for rev-vdW-DF2, 12% for ωB97M-V, 15% for RPBE-D3 and 17% for HSE06-D3. In 70 random cases, two searches that were at least as thorough as this one differed by over 0.05 eV in five (by up to 1.2 eV, or about 50%), and in a sixth only one of them found a minimum with the molecule whole. So a lower structure is missed in a few per cent or more. In 25 cases, 1.3 to 2 times the area moved the energy by 0.02 eV on average (1%), and 0.19 at most. In 27 cases on nine crystalline faces, a slab half as thick again moved it by 0.01 eV on average (1%) and 0.08 at most, but on rutile TiO₂(110) the thickness moved it by up to 0.3 eV (12%). ", "notes": ["This is one patch of 1.5 nm² of one glass, whose sites differ from each other and from other patches'. It has strained small rings, and hollows about 5 Å deep. Its two silanols are a vicinal pair, with no hydrogen bond. One top Si is strongly flattened, and may be unusually reactive.", "The energies here count from a higher, metastable form."], "adsorption_energy_eV": {"r²SCAN+rVV10": -0.86, "rev-vdW-DF2": -0.68, "RPBE-D3": -0.68, "HSE06-D3": -0.92, "ωB97M-V": -0.92}, "agreement": "The 5 functionals agree on the sign. They span 0.24 eV, or 28% of r²SCAN+rVV10's value.", "log10_of_the_desorption_rate_per_s": {"about": "Only an estimate, which takes the binding energy for the barrier. Its prefactor of 1e16 per second is assumed, and could be off by two or three powers of ten. Each 0.1 eV of error in the energy is about another, and r²SCAN+rVV10 mostly binds too strongly, so the true rate is probably higher, and may lie outside the range. A reaction may come first.", "150 °C": {"r²SCAN+rVV10": 6, "range_over_the_functionals": [5, 8]}, "300 °C": {"r²SCAN+rVV10": 8, "range_over_the_functionals": [8, 10]}}, "in_r²SCAN+rVV10": {"geometry": {"about": "A bond here is a distance within 0.4 Å of the sum of two covalent radii, or 0.3 Å with H.", "binding": "No atom of it is within bonding distance of the surface. It accepts 2 hydrogen bonds. Within the slab 1 Si–O bond formed.", "hydrogen_bonds_ang": [{"surface O–H···O": 2.02}, {"surface O–H···O": 2.26}], "height_of_its_lowest_O_over_the_outermost_O_ang": -0.12, "largest_move_in_the_slab_but_for_H_ang": {"O": 0.38}, "shortest_distance_to_its_periodic_images_ang": 5.38}, "parts_of_the_energy_eV": {"straining_the_slab": 0.03, "straining_the_adsorbate": 0.02, "between_its_periodic_images_without_the_slab": -0.01, "joining_the_two_in_those_shapes": -0.9}, "rVV10's_term_within_the_whole_eV": -0.59, "bader_charges_e": {"net_on_the_adsorbate's_atoms": 0.0, "at_its_closest_bonds_before_and_after": {"surface H (which had bonds to 1 O)": [0.61, 0.63], "adsorbate O (which had bonds to 1 C)": [-1.19, -1.21]}}, "dipole_of_the_free_adsorbate_debye": 2.81, "shift_of_the_vacuum_level_on_adsorption_eV": -0.5, "other_relaxed_structures": [{"binding": "No atom of it is within bonding distance of the surface, and it has no ordinary hydrogen bond.", "energy_from_the_same_zero_eV": -0.84}, {"binding": "1 of its O is bonded to 1 Si of the surface; 1 of its C is bonded to 1 O of the surface. It has gone into one of the slab's bonds. Within the slab 1 Si–O bond opened.", "energy_from_the_same_zero_eV": -0.63}], "structure": {"about": "In Å, from the slab's nearest atom, with z along the outward normal.", "cell_ang": [[12.048, 0.0, 0.0], [-0.184, 12.041, 0.0], [0.0, 0.0, 34.0]], "adsorbate": ["C 2.05 -4.94 4.08", "C 0.93 -3.89 3.94", "C 0.45 -3.49 5.35", "C 1.48 -2.66 3.21", "C -0.22 -4.50 3.21", "C -1.22 -5.39 3.35", "Co -0.44 -5.60 1.59", "C 0.50 -4.68 0.40", "O 1.11 -4.07 -0.35", "C -1.67 -6.56 0.71", "O -2.47 -7.20 0.20", "C 0.66 -6.92 1.96", "O 1.36 -7.78 2.23", "Co -1.89 -3.82 2.43", "C -2.52 -2.89 3.77", "O -2.96 -2.28 4.63", "C -1.30 -2.51 1.39", "O -0.87 -1.66 0.75", "C -3.47 -4.39 1.80", "O -4.49 -4.76 1.45", "H 2.85 -4.53 4.69", "H 2.46 -5.20 3.10", "H 1.68 -5.85 4.55", "H 0.05 -4.35 5.88", "H 1.29 -3.08 5.91", "H -0.32 -2.72 5.29", "H 1.78 -2.91 2.20", "H 0.73 -1.87 3.17", "H 2.35 -2.27 3.74", "H -1.66 -6.07 4.06"], "nearest_atoms_of_the_slab": ["H 0.00 0.00 0.00", "H -4.01 -8.79 -0.22", "O 0.38 0.87 -0.14", "O -3.16 -2.53 -1.02", "O -4.03 -4.73 -1.56", "O 0.44 -8.64 -0.63", "O -1.55 -5.07 -2.05", "O -4.34 -9.69 -0.33", "O 3.19 -4.78 -2.68", "O 0.71 -4.49 -3.52", "Si -5.62 -4.31 -1.67", "O 2.83 -6.86 -1.07", "O -1.84 -10.36 -0.86", "Si -0.34 -5.63 -3.02", "O 0.57 -6.80 -2.35", "O -5.71 -2.76 -1.07", "O -6.85 -5.25 -1.08", "O -1.44 -2.73 -2.58", "Si 2.25 -4.07 -3.78", "Si 1.55 -7.82 -1.55", "Si 3.97 -5.99 -1.91", "Si -2.64 -3.79 -2.00", "Si -0.24 -10.11 -1.04", "Si -3.42 -10.71 -1.18"]}}, "orbital_levels_from_the_vacuum_eV": {"about": "A thin slab's edges differ from a thick crystal's, and may be those of either face. An empty level within 1.2 eV of the vacuum is left out.", "r²SCAN+rVV10": {"clean_slab_over_the_whole_zone": {"highest_filled": -8.0, "lowest_empty": -2.19}, "free_adsorbate": {"highest_filled": -6.08, "lowest_empty": -3.33}, "with_the_adsorbate_on_the_mesh": {"highest_filled": -5.94, "lowest_empty": -3.16, "shares_of_those_on_the_adsorbate": [1.0, 0.99]}}, "HSE06": {"clean_slab_over_the_whole_zone": {"highest_filled": -8.93, "lowest_empty": -2.01}, "free_adsorbate": {"highest_filled": -6.54, "lowest_empty": -2.63}, "with_the_adsorbate_on_the_mesh": {"highest_filled": -6.42, "lowest_empty": -2.48, "shares_of_those_on_the_adsorbate": [1.0, 0.99]}}}, "runs_below": "They are those on the slab with its adsorbate, and any that ran out of memory. The references' had like inputs, and are left out with their warnings. The first steps were stopped after six on purpose, which the DFT code can call a failure.", "run_times": ["relaxations with a learned potential, and not DFT (125 atoms): 85 s on one shared H100.", "search for poses with the learned potential PET-MAD-S 1.6.0 and D3, 2 runs (125 atoms): 2,154 to 2,486 s each on 16 vCPUs (AMD EPYC).", "r²SCAN+rVV10 first steps from several poses in the DFT code, 4 runs (125 atoms): 352 to 874 s each on 8 vCPUs (Intel Xeon).", "r²SCAN+rVV10 relaxation, 6 runs (125 atoms): 287 to 797 s each on 8 vCPUs (AMD EPYC, Intel Xeon).", "run in the DFT code that needed more memory, 4 runs: 127 to 1,041 s each on 8 vCPUs (AMD EPYC, Intel Xeon).", "r²SCAN+rVV10 single point, 3 runs (125 atoms): 195 to 565 s each on 16 vCPUs (AMD EPYC, Intel Xeon).", "rev-vdW-DF2 and RPBE single points (125 atoms): 35 s on 8 vCPUs (AMD EPYC).", "HSE06 single point (125 atoms): 436 s on 8 vCPUs (AMD EPYC).", "ωB97M-V single point (125 atoms): 1,100 s on 16 vCPUs (AMD EPYC)."]}